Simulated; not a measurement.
{"formula": "WFeRh2", "space_group": "I4/mmm", "property": "magnetocrystalline anisotropy and orbital moments", "method": {"name": "r²SCAN with spin–orbit coupling, in the projected form, by second variation, summed by tetrahedra", "program": "dft", "known_error": "On 20 ferromagnetic metals in our tests, given their measured structures and orders, it had the measured easy direction for 16 and the anisotropy constant within a factor of two for 10, but another order can reverse its sign. r²SCAN has no unique form for spins that can tilt. On 60 random magnets with small cells, in the DFT code but with smearing, older PAW data and coarser k-meshes, the spin–orbit part in its multicollinear form, which we trust less, differed from the projected form's by a median of 21%, and had the other sign for 6. In the projected form, second variation came within 10% of self-consistent runs for 56 of the 58 of those that had both."}, "notes": ["The anisotropy field is 2K/M, the magnetic hardness is √(K/μ₀M²), and the bound on the energy product is for a coercivity as large as that field.", "With so heavy an element, second variation can be a third off a self-consistent result.", "The anisotropy is for 0 K, and includes the dipolar energy. We haven't tested the orbital moments against measurements.", "The remaining notes are on the crystal's structure and ground state.", "r²SCAN puts the magnetic metals Cr, Fe and Co too low in energy beside many of their compounds, so one that has been made can seem unstable, most of all where that element is among its competing phases.", "r²SCAN can give a metal moments that are too large, or that the real one lacks, and can choose the wrong order."], "structure": {"cell": {"a": 3.849, "c": 7.444}, "sites": [["W", "2a", 0, 0, 0], ["Fe", "2b", 0, 0, 0.5], ["Rh", "4d", 0, 0.5, 0.25]], "relaxed_in": "r²SCAN", "starting_structure": "a calculated one from the Alexandria database"}, "values": {"anisotropy_constant_MJ_per_m3": 1.25, "anisotropy_energy_meV_per_magnetic_atom": 0.43, "easy_axis": "c", "direction_is_clear_of_the_k_point_error": true, "anisotropy_field_T": 5.3, "magnetic_hardness_parameter": 2.1, "bound_on_the_energy_product_kJ_per_m3": 71, "spin_magnetisation_T": 0.6, "orbital_moments_μB": {"spins along c": {"W": 0.019, "Fe": 0.084, "Rh": -0.003}, "spins along a": {"W": 0.005, "Fe": 0.064, "Rh": 0.005}}}, "ground_state": {"method": "r²SCAN", "program": "dft", "energy_above_hull_meV_per_atom": 55, "magnetic_order": "ferromagnetic"}, "notes_on_the_results": {"notes": ["Spin–orbit coupling is added to the collinear state by second variation. In r²SCAN the spin moments within atomic spheres are W −0.24, Fe 2.95, Rh 0.14 μB.", "The easy axis is c. Spins at right angles to it, along a, cost 0.43 meV per magnetic atom more, so K = 1.25 MJ/m³, to within about 0.07 from the k-points and how they are summed.", "In meV per magnetic atom, the energy along a less that along c is made of +0.47 from spin–orbit coupling in second variation with smearing, −0.04 from removing the smearing and +0.01 from the dipolar fields between the atoms (without a sample's shape). Half the change in each element's spin–orbit energy is W +0.28, Fe +0.37, Rh −0.18. That splits what two elements cause together equally between them, and would add up to the first part if second order were exact.", "Orbital moments are means over a site's atoms, projected on orthogonalised (Löwdin) atomic orbitals, in second variation, and positive where parallel to the atom's spin.", "The dipolar part is summed over the spin density of the run without spin–orbit coupling. It leaves out each atom's field on itself, taking an atom to be all the points that lie nearest to it.", "In its projected form, r²SCAN sees the spin density only along the direction that is being tested, so a tilt of the spins away from that direction has no exchange field.", "The finest k-mesh has 23,328 points. The directions' energies are summed on it by tetrahedra, which have no smearing but converge more slowly with the k-mesh. The density, the spin and orbital moments and the elements' shares have a Gaussian smearing of 0.1 eV. The PAW data and the cutoff, of 561 eV, are the defaults of the DFT code."]}, "run_times": {"this_property": ["r²SCAN single point (4 atoms, 864 k-points, spin-polarised): 10 s on 4 vCPUs (Intel Xeon).", "NumPy and SciPy, dipolar sum over the spin density: 1 s on 4 vCPUs (Intel Xeon).", "r²SCAN single point with force-theorem magnetic anisotropy, continued from the converged state, 2 runs (4 atoms, 864 k-points, spin-polarised): 79 s (6,912-point k-mesh for the non-self-consistent bands) and 3.0 min (23,328-point k-mesh for the non-self-consistent bands) on 4 vCPUs (Intel Xeon).", "Together these used 18 vCPU-minutes."]}}